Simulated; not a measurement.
{"step": "Al(N(CH3)2)2(Me-amd)* → Al(N(CH3)2)(Me-amd)* + N(CH3)2*", "abbreviations": {"Me-amd": "N,N'-dimethylacetamidinate, C4H9N2"}, "face": "Ni₂Al₃(10-11)", "about": "Part of a network of reactions for the thermal atomic layer deposition of Ni2Al3 on itself. The slab was cut from the crystal at rev-vdW-DF2's lattice (a = 4.023, c = 4.895 Å), and is 8.5 Å thick, with its lowest 56% of atoms held and Al outermost. In rev-vdW-DF2 it had the lowest surface energy of 27 endings of 9 low-index faces that aren't polar, each in its smallest cell, at chemical potentials midway between those of the film's equilibria with its two neighbouring solids. In rev-vdW-DF2's tests of this slab with Cl, CO and an adatom, a finer k-mesh than the energies' moved an energy of adsorption by up to 0.01 eV (0.9%), a wider cell (where the site was the same) by 0.01 eV (0.9%), and more held layers by 0.04 eV (2.9%), where the percentages are of those energies' mean size.", "method": "Plane-wave PAW DFT in our DFT code. rev-vdW-DF2 made the structures and vibrations, from starts that learned potentials proposed, and r²SCAN+rVV10, optB88-vdW and RPBE are single points on those structures. optB88-vdW is close kin to rev-vdW-DF2, so their agreement shows little, and RPBE has no dispersion, so it binds large fragments too weakly. A star marks what is adsorbed. Each fragment is alone in its cell on a clean face, where a film that grows is crowded and rough. Energies are electronic, with no zero-point energy unless they say so. The slab is Al96Ni48, with its lowest 80 atoms held, in a cell of 1.93 nm² by 27.5 Å, with a dipole correction. Its k-mesh is 2×2 shifted for structures and 3×3 for energies, which are extrapolated from a Gaussian smearing of 0.2 eV. Each energy had a search for lower electronic states. rev-vdW-DF2's also tested for a magnet, and the other methods have spin only where it found one. Wavenumbers are with the slab held still, so by the reduced mass the stretch of a bond to one of its atoms is too low, by up to about half where that atom is much the lighter. Reactants and products are each at their lowest found, and apart, from runs that aren't among those timed here. Free molecules and solids were relaxed in rev-vdW-DF2 too, in cells and meshes of their own, and each method has one cutoff for them and the slab. Atoms count as bonded within 1.22 times the sum of their covalent radii plus 0.1 Å, and hollows of different stacking aren't told apart.", "search": "The learned potential PET-MAD began 18 scans and 40 guesses with the bonds half made, and refined the lowest, which it also tried at 24 other places. Another learned potential climbed from 32 copies of the lowest tops. A second search began from a low pose of Al(N(CH3)2)2(Me-amd)* that DFT had relaxed, and DFT also tried pulling that apart. DFT tried 2 of the lowest paths, and a lower one may exist. Moves between sites and conformers are taken to be faster than the step. One calculator jumped between all these structures, which is the likely cause of any warning on its trajectory's energy.", "known_errors": ["Against 15 barriers of small molecules on Ru, Rh, Ir and NiAl, derived from measurements (three are those of functionals that match molecular beams, one of them RPBE), the mean absolute error was 0.41 eV (46% of the mean size) in rev-vdW-DF2, 0.50 (55%) in r²SCAN+rVV10, 0.35 (39%) in optB88-vdW and 0.16 (18%) in RPBE. On average rev-vdW-DF2 put the 7 from the gas 0.56 eV (77%) too low, the 5 splittings on the surface 0.29 eV (31%) too low and the 3 recombinations 0.28 eV (22%) too high. In rev-vdW-DF2, 29 differences between them of over 0.2 eV (0.87 on average) were 58% off, and 86% had the right sign. So rev-vdW-DF2 missed our pass mark (0.2 eV and 25%, with differences under 50% off and 85% right in sign). RPBE met it. Trends between faces are barely tested. No measured case had a halogen, a precursor or a large ligand, or was on Mo or a silicide.", "In all 26 whole reactions that were checked against tabulated enthalpies (of metal halides, carbonyls and RuO₄), all four methods put the way from the gaseous precursor to the film too far uphill, by a mean 1.6 to 1.9 eV a molecule (47% to 57% of the mean size). Their spread doesn't show this error, and how it's shared among the steps is unknown.", "A random 162 steps were searched again on PET-MAD alone, about three times as hard and from another seed. In rev-vdW-DF2 its top was over 0.1 eV lower (about 14% of a typical barrier) in 24, and that much higher in 11. Only 10 of the lower ones were converged saddles that lead to the products, and those were at most 0.5 eV lower.", "As a test of the program alone, VASP made r²SCAN+rVV10 single points on the same structures for 1099 steps of smaller fragments without spin. Its barriers differed from our DFT code's by a mean 0.004 eV (0.6% of their mean size), and by at most 0.03."], "outcome": "The top is a saddle that was converged on DFT's forces, with a negative curvature along its mode. DFT relaxations from its two sides gave the structures before and after it. Those could stop at 0.05 eV/Å, so either may be a shelf and no true minimum.", "top_above_the_reactants_eV": {"rev-vdW-DF2": 0.87, "r²SCAN+rVV10": 0.92, "optB88-vdW": 0.93, "RPBE": 0.32, "range": "0.61 eV, 80% of their mean size (0.06 eV without RPBE)"}, "top_above_the_free_molecule_eV": {"rev-vdW-DF2": -2.33, "r²SCAN+rVV10": -2.5, "optB88-vdW": -2.4, "RPBE": -0.45, "range": "2.05 eV, 107% of their mean size (0.17 eV without RPBE)", "signs": "agree"}, "reaction_energy_eV": {"rev-vdW-DF2": -0.36, "r²SCAN+rVV10": -0.3, "optB88-vdW": -0.34, "RPBE": -0.87, "range": "0.57 eV, 122% of their mean size (0.06 eV without RPBE)", "signs": "agree"}, "rates": {"about": "By transition-state theory, at kT/h over the highest in free energy of the top and the two sides, with no tunnelling, diffusion or count of equivalent paths. Where two fragments meet, a constant is per site, and is to be multiplied by both coverages. The adsorbate's atoms vibrate harmonically on a rigid slab, with imaginary modes and those under 50 cm⁻¹ raised to that, which understates the entropy of what is loosely bound.", "°C": [200, 300, 400], "forward": {"rev-vdW-DF2_zero_point_change_to_the_top_eV": -0.04, "rev-vdW-DF2_prefactor_over_the_top_at_300_°C_per_s": "7.0e+14", "log10_rate_constant_per_s": {"rev-vdW-DF2": [5.9, 7.5, 8.7], "r²SCAN+rVV10": [5.3, 7.1, 8.3], "optB88-vdW": [5.2, 7.0, 8.3], "RPBE": [11.7, 12.4, 12.8], "range": [6.5, 5.4, 4.5], "range_without_RPBE": [0.7, 0.5, 0.4]}}, "backward": {"rev-vdW-DF2_zero_point_change_to_the_top_eV": 0.0, "rev-vdW-DF2_prefactor_over_the_top_at_300_°C_per_s": "8.8e+13", "log10_rate_constant_per_s": {"rev-vdW-DF2": [0.8, 3.2, 4.8], "r²SCAN+rVV10": [0.9, 3.2, 4.8], "optB88-vdW": [0.3, 2.8, 4.5], "RPBE": [1.2, 3.5, 5.1], "range": [0.9, 0.7, 0.6], "range_without_RPBE": [0.6, 0.4, 0.3]}}, "from_the_gas": {"about": "Of an ideal gas that is trapped at every collision, and then either leaves or takes this step, on 15 sites a nm².", "collisions_per_site_and_s_at_10_Pa": [5700.0, 5200.0, 4800.0], "log10_chance_per_collision": {"rev-vdW-DF2": [0.0, 0.0, 0.0], "r²SCAN+rVV10": [0.0, 0.0, 0.0], "optB88-vdW": [0.0, 0.0, 0.0], "RPBE": [-3.8, -4.4, -4.9], "range": [3.8, 4.4, 4.9], "range_without_RPBE": [0.0, 0.0, 0.0]}}}, "in_rev-vdW-DF2": {"apart": {"Al(N(CH3)2)2(Me-amd)*": "Al to 3 Al; N to 1 Al (×2); C to 1 Al; N to 2 Al", "Al(N(CH3)2)(Me-amd)*": "Al to 3 Al; N to 1 Al (×2); C to 1 Al", "N(CH3)2*": "N to 2 Al"}, "along_the_path": {"before": {"eV_against_the_top_on_the_structures_mesh": -0.55, "parting_Al1–N15_Å": 2.09, "bonded": "Al to 4 Al; N to 1 Al (×2)"}, "top": {"eV_against_the_top_on_the_structures_mesh": 0.0, "parting_Al1–N15_Å": 3.02, "bonded": "Al to 4 Al; N to 1 Al (×2)"}, "after": {"eV_against_the_top_on_the_structures_mesh": -0.41, "parting_Al1–N15_Å": 3.55, "bonded": "Al to 4 Al; N to 1 Al; N to 2 Al"}}, "at_the_top": {"bonds_to_the_slab_Å": {"Al1–Al(s)": [2.74, 2.82, 2.88, 2.93], "N6–Al(s)": [1.99], "N15–Al(s)": [1.92]}, "own_bonds_Å": {"Al1–N6": 2.0, "C2–N6": 1.48, "N6–C7": 1.48, "C11–N15": 1.46, "N15–C16": 1.45, "Al1–N24": 1.97, "C20–N24": 1.44, "Al1–C25": 2.39, "N24–C25": 1.33, "C25–C26": 1.5, "Al1–N30": 1.96, "C25–N30": 1.34, "N30–C31": 1.44}, "bader_charge_e": -1.11, "bader_charges_e": {"Al1": 1.54, "C2": 0.29, "N6": -1.5, "C7": 0.3, "C11": 0.32, "N15": -1.38, "C16": 0.33, "C20": 0.37, "N24": -1.34, "C25": 0.99, "C26": 0.01, "N30": -1.34, "C31": 0.36}, "work_function_eV": {"clean": 3.88, "with_it": 2.94}, "largest_move_of_a_slab_atom_Å": 0.43, "wavenumbers_cm-1": "127i 57i 46 56 68 73 95 98 102 114 125 127 162 172 193 197 213 221 230 241 249 256 259 278 287 288 299 311 317 336 438 486 489 498 558 569 581 794 894 922 938 1008 1018 1033 1061 1066 1071 1083 1099 1104 1107 1122 1124 1130 1137 1203 1205 1245 1348 1374 1374 1379 1394 1397 1401 1402 1409 1415 1417 1425 1428 1430 1432 1442 1443 1445 1446 1447 1455 1500 1522 2814 2828 2867 2872 2875 2878 2882 2890 2906 2923 2924 2925 2934 2940 2948 2976 2979 2984 2988 3014 3047", "structure_Å": "Al1 0.00 0.00 2.17; C2 -2.75 0.71 2.82; H3 -2.61 0.61 3.91; H4 -2.96 -0.29 2.41; H5 -3.63 1.36 2.64; N6 -1.54 1.27 2.18; C7 -1.24 2.56 2.84; H8 -0.33 3.00 2.41; H9 -2.08 3.28 2.71; H10 -1.08 2.41 3.92; C11 1.56 -3.06 2.71; H12 1.41 -2.76 3.77; H13 0.57 -3.27 2.28; H14 2.14 -4.00 2.74; N15 2.24 -2.01 1.96; C16 3.43 -1.59 2.68; H17 4.20 -2.39 2.73; H18 3.89 -0.70 2.22; H19 3.17 -1.31 3.73; C20 -1.19 -1.97 4.46; H21 -1.72 -2.51 3.67; H22 -1.96 -1.56 5.15; H23 -0.59 -2.70 5.02; N24 -0.39 -0.94 3.85; C25 0.52 -0.20 4.49; C26 0.84 -0.33 5.95; H27 -0.05 -0.60 6.53; H28 1.26 0.61 6.35; H29 1.60 -1.12 6.10; N30 1.12 0.64 3.64; C31 2.15 1.58 4.01; H32 2.48 2.11 3.10; H33 1.78 2.35 4.72; H34 3.03 1.10 4.45; Al(s) 1.22 1.56 0.01; Al(s) -0.86 -1.47 0.03; Al(s) -1.55 1.28 0.20; Al(s) 1.84 -1.16 0.28"}}, "notes": ["Whatever has over nine atoms other than H is in a wider cell than the rest. Each energy is taken against its own cell's clean slab.", "No barrier was sought between the gas and its adsorbed state."], "run_times": ["a search for a fragment's poses with the learned potential PET-MAD (178 atoms): 2,114 s on 16 vCPUs (Intel Xeon).", "a search for a step's saddles with the learned potential PET-MAD, 2 runs (178 atoms): 3,442 to 4,356 s each on 16 vCPUs (AMD EPYC, Intel Xeon).", "rev-vdW-DF2 search for a saddle and its ends in our DFT code, with the learned potential PET-MAD choosing the steps, 3 runs (178 atoms): 2,440 to 4,718 s each on 16 vCPUs (AMD EPYC, Intel Xeon).", "rev-vdW-DF2 relaxation of a slab in our DFT code (144 atoms): 128 s on 16 vCPUs (Intel Xeon).", "rev-vdW-DF2 single point on a slab in our DFT code, with a search for lower electronic states, 2 runs (144 atoms): 99 to 707 s each on 16 vCPUs (AMD EPYC, Intel Xeon).", "r²SCAN+rVV10 single point on a slab in our DFT code, with a search for lower electronic states, 2 runs (144 to 178 atoms): 365 to 380 s each on 16 vCPUs (AMD EPYC, Intel Xeon).", "optB88-vdW single point on a slab in our DFT code, with a search for lower electronic states, 2 runs (144 to 178 atoms): 102 to 246 s each on 16 vCPUs (AMD EPYC).", "RPBE single point on a slab in our DFT code, with a search for lower electronic states, 2 runs (144 to 178 atoms): 76 to 91 s each on 16 vCPUs (AMD EPYC).", "searches for saddles and their ends with a learned potential, and not DFT (178 atoms): 26 s on one shared H100.", "a run of our DFT code that needed more memory (178 atoms): 291 s on 16 vCPUs (AMD EPYC).", "rev-vdW-DF2 single point on a slab in our DFT code, with a search for lower electronic states (178 atoms): 300 s on 32 vCPUs (AMD EPYC).", "rev-vdW-DF2 force constants of an adsorbate by finite differences in our DFT code, 6 runs (178 atoms): 1,277 to 3,891 s each on 16 vCPUs (AMD EPYC, Intel Xeon)."]}